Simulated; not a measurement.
{"formula": "Sr4CaO5", "space_group": "I4/m", "property": "point defect", "of": {"defect": "Ca vacancy"}, "method": {"name": "r²SCAN supercell at one k-point, searched from several starting structures in PBEsol, corrected for its size, and set against HSE06's band edges", "program": "VASP 6.6.1, with our DFT code for the band edges and the permittivity, and pydefect 0.10.1 for the correction", "known_error": "This sort of defect wasn't checked systematically, but donors' levels deeper than 0.1 eV were 0.4 eV from measured ones on average, and anion vacancies' 0.6 eV, and localised holes were up to 0.8 eV too deep; formation energies were 0.5 eV off for Schottky and Frenkel pairs, nearly all in halides, and a like calculation of neutral oxygen vacancies was 0.8 eV off."}, "notes": ["Charges from +2 to −2 were calculated, in a supercell of 50 atoms whose images lie 9.5 Å apart. There, at one mean-value k-point, away from Γ, VASP relaxed 24 defect structures with PBEsol, and then, with r²SCAN, the best at each charge that the defect held. A relaxation stops, often at its first step in the second functional, once it is predicted to gain under 4 meV more in the first or 8 meV in the second, and that gain is counted. One that runs out of steps may have up to 50 meV left. The size correction (after Kumagai and Oba) uses a static permittivity of 18 to 23 by axis.", "At a charge of 0 or above, the vacancy's holes can bond the anions around it in many ways. So further starting structures brought those anions together, or moved one towards the empty site. The most promising new structures, if any, were also relaxed in r²SCAN, and count where it finds them clearly lower. A still lower one isn't ruled out.", "The remaining notes are on the crystal's structure and ground state.", "The gap in r²SCAN is typically 20 to 30% too narrow, by our tests."], "caution": "Some of these results are doubtful; see the notes after them.", "structure": {"cell": {"a": 8.044, "c": 5.101}, "sites": [["Sr", "8h", 0.2021, 0.3995, 0], ["Ca", "2a", 0, 0, 0], ["O", "2b", 0, 0, 0.5], ["O", "8h", 0.0952, 0.7102, 0]], "relaxed_in": "r²SCAN", "starting_structure": "a calculated one from the Alexandria database"}, "values": {"host_band_gap_eV": 4.89, "stable_charges": null, "transition_levels": [{"charges": "0/-1", "above_valence_band_eV": null, "below_conduction_band_eV": null}, {"charges": "-1/-2", "above_valence_band_eV": 1.16, "below_conduction_band_eV": 3.73, "kind": "hole localised at the defect"}], "formation_energy_with_fermi_level_at_valence_band_top_eV": {"+2": 3.01, "0": null, "-1": 3.78, "-2": 4.94}, "formation_energy_with_fermi_level_in_mid_gap_eV": 0.05, "growth_for_these_energies": {"favours_the_defect": "most", "chemical_potentials_from_elements_at_0_K_eV": {"Ca": -5.34}, "in_equilibrium_with": ["the phases into which the crystal would decompose, in its place", "O₂ gas at 1000 K and 1 bar", "solid CaO from the Materials Project"]}, "opposite_growth": {"chemical_potentials_from_elements_at_0_K_eV": {"Ca": -0.49}, "in_equilibrium_with": ["the phases into which the crystal would decompose, in its place", "elemental Sr", "solid CaO from the Materials Project", "solid SrO from the Materials Project"], "adds_to_formation_energy_eV": 4.85}, "unpaired_electrons": {"-1": 1, "-2": 0}, "capture_of_a_carrier": {"charge_before": -1, "captures": "electron", "zero_phonon_line_eV": 3.73, "relaxation_energy_eV": 0.8, "mean_phonon_energy_meV": 39, "huang_rhys_factor": 20.4, "classical_barrier_to_nonradiative_capture_eV": 2.67, "emission_peak_if_radiative_eV": 2.93, "emission_width_at_300_K_eV": 0.52}}, "ground_state": {"method": "r²SCAN", "program": "our DFT code", "energy_above_hull_meV_per_atom": 20, "magnetic_order": "none"}, "notes_on_the_results": {"notes": ["Aligned by the mean electrostatic potential, HSE06's valence-band top lies 0.74 eV below r²SCAN's, and its conduction-band bottom 0.32 eV above r²SCAN's, whose gap is 3.83 eV with the supercell's settings. Unless it is said below, a deep level stays put while those edges move, so its depth changes by that edge's shift.", "At the level (−1/−2) the hole is localised on a single O (one with 5 Sr neighbours). Its energy is taken from the orbital that it empties, in the distorted cell with that orbital filled, since r²SCAN would spread it out, and moves with the valence-band top from r²SCAN to HSE06.", "At a charge of −2, its 6 nearest O (at first 2.45 to 2.55 Å away) move about 0.3 Å outwards. At a charge of +2, one O atom nearby moves 2.1 Å, into the empty site, and then has 2 O at 1.50 Å. At a charge of −1 the defect has the localised hole. 78% of its orbital is on one O, with 6% on another O, 4.9 Å away. The first O's 5 bonds to Sr, of 2.42 to 2.52 Å, lengthen by between 0.05 and 0.12 Å.", "At a charge of 0 it or the atoms near it can rearrange, but the best such structure that was found misses being stable by 0.46 eV where it comes nearest: one O atom nearby moves 2.8 Å, into the empty site, and then has 1 O at 1.49 Å.", "These energies put the crystal 20 meV per atom above its competing phases of other formulas, which is within the functional's error, so it is taken as level with them, which narrows the chemical potentials' range or fixes them.", "At a charge of −1 the defect can capture an electron from the conduction-band bottom, which frees 3.73 eV. The atoms then move, by 2.3 amu^½ Å in mass-weighted distance, and give 0.80 eV to phonons, so the emission peaks at 2.93 eV. Of that relaxation, 0.40 eV is the correction for the cell's size, mostly for the ions' polarisation beyond it. The motion and its forces are only those within the cell. By the forces that set off that motion, the phonons' mean energy is 39 meV, and so the Huang–Rhys factor is 20. That makes the band 0.42 eV wide at half its height in the cold, and 0.52 eV at 300 K. The two states' parabolas cross 2.7 eV up, which is the classical barrier to capture without light. Any error in HSE06's gap passes into these energies. Stiff modes rule the phonons' mean energy, so the Huang–Rhys factor is a lower bound. In our tests in GaN, this method's emission peaks were 0.15 to 0.9 eV too low.", "These further numbers aren't settled. A state at a charge of +1 isn't counted, since this method can't put a further, loosely held hole on the same footing as the trapped first one. If it is counted, then by r²SCAN's own states, at +2, +1, 0 and −2, without the trapped one, (+2/+1) lies 0.09 eV above the valence-band top, and (+1/−2) lies 0.61 eV above the valence-band top.", "By this method a hole also traps itself in the perfect crystal, by 0.42 eV, so no more than the rest of its depth binds it to the defect. Whether a charge more positive than 0 is stable isn't known, since that turns on an energy that this method can't give.", "These numbers aren't settled, and are only for information. The charges that came out stable are +2, −1 and −2. With the Fermi level at the valence-band top, the formation energy came out at 3.72 eV or less at a charge of 0. A bound isn't a run's energy, but that of the next charge with a weakly bound carrier added. Counted from the valence-band top, the runs put the level (+2/−1) at 0.26 eV.", "O₂ is taken as no richer than at 1000 K and 1 bar, and all else is at 0 K. With the Fermi level less than 2.42 eV below the conduction-band bottom its energy is below zero, so it would form until it had pushed the Fermi level back.", "Only the nearest neighbours are listed, so longer bonds may be left out. HSE06 often makes so wide a gap too narrow, by a few tenths of an eV or, in the widest, by over 2 eV, so levels may lie further from one edge or both than is given, and one just inside the true gap may be missed. The edges' error also passes into the formation energies of charged states, and of those with a shallow or localised carrier."]}, "run_times": {"this_property": ["Our DFT code, r²SCAN single point (10 atoms, 48 k-points): 6 s on 4 vCPUs (AMD EPYC).", "Our DFT code, HSE06 single point with band energies (10 atoms, 45 k-points, bands at 2 k-points): 27 s on 16 vCPUs (AMD EPYC).", "Our DFT code, r²SCAN single point with band energies (10 atoms, 6×6×6 k-mesh, bands at 4 k-points): 10 s on 4 vCPUs (AMD EPYC).", "Our DFT code, r²SCAN DFPT Γ-point phonons, permittivity and Born charges with their ground state (10 atoms, 48 k-points, further k-points of its own for the field's response): 15 s on 16 vCPUs (AMD EPYC).", "pydefect, finite-size charge corrections, 28 runs: 2 to 7 s each on 4 vCPUs (AMD EPYC), summing to 91 s.", "Its runs, timed or not, include those on the perfect crystal, and any on an element, but not those behind its hull of competing phases."]}}